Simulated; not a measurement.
{"subject": "Diffusion of one Al adatom on Zn(0001)", "series": ["Adatoms on Zn(0001), in which the adatom changes", "Al adatoms on metals' close-packed faces, in which the substrate's metal changes"], "substrate": "The cell has Zn₆₄ and one adatom, in 10.38 × 10.38 Å at 60°, and is 22.8 Å high. It was cut from the hcp crystal (a = 2.594 Å in r²SCAN+rVV10, and r²SCAN+rVV10's c/a of 1.881), with close-packed rows along x, and its lowest 32 atoms are held. The clean slab was relaxed in each semilocal method, also from one random shake, which found nothing lower by over 0.02 eV. No other reconstruction was tried, whatever the real face does.", "method": {"r²SCAN+rVV10": "Plane-wave PAW in the DFT code, with a cutoff of 450 eV (the middle of a smooth one), 3 × 3 k-points centred on Γ, Gaussian smearing of 0.15 eV extrapolated to zero, and a dipole correction. Sites and saddles were run without spin, unless a test of each found a lower magnetic state. Each site and saddle is converged to 0.03 eV/Å on DFT's own forces, and each saddle's DFT curvature along its path is negative or nearly zero, unless a doubt says otherwise. Forces had an SCF tolerance of 1e-6 eV an atom, which is looser than the default. Each energy had the default, and the program's search for lower electronic states.", "PBEsol": "Converged in the same way at its own lattice constant (+0.1%), with a cutoff of 420 eV. Its points began at r²SCAN+rVV10's, and it had no search of its own for other sites or paths.", "RPBE": "Converged in the same way at its own lattice constant (+3.2%), with a cutoff of 420 eV. r²SCAN+rVV10's points didn't give its barriers, so it had a search of its own, from those paths.", "search": "The learned potential PET-MAD-S v1.6.0, corrected to this case's 19 r²SCAN+rVV10 points, proposed the structures. From 6 unlike places it found 2 sites and traced 2 paths between sites, and 6 exchanges with one surface atom, of which DFT followed the lowest if it came within about 0.6 eV of the hops. Every energy here is DFT's, but which sites a saddle joins, and the stability of each point in other directions, rest on that corrected potential. An exchange that DFT didn't follow can still end far below the adatom's lowest site.", "left_out": "The energies have no zero-point or thermal part, and no spin–orbit coupling. The cell is neutral, and the surface has no defects but those named."}, "known_errors": ["Against 87 measured barriers on flat faces, mostly of metals, r²SCAN+rVV10's median error is 26% (0.08 eV), more often too high than too low, which misses our mark of 20%. Between cases that share an adatom or a substrate and differ by over 0.1 eV, it has the right order in 169 of 186 pairs, with a mean error of 47% of the mean difference. The measurements have errors too, and those of different laboratories sometimes differ severalfold. On the 67 that all three have, the median errors are 25% in r²SCAN+rVV10, 26% in PBEsol and 19% in RPBE.", "Against 26 measured adsorption energies of metal atoms, nearly all on metals, r²SCAN+rVV10's median error is 26% (0.53 eV; always guessing the measured median gives 15%), and it binds too strongly in 21. That misses our mark of 10%.", "A harder search from other starts, begun on another potential, was made for 24 random cases of this sort. It changed none of 31 barriers by over 0.03 eV, and 2 more had a value in only one of the searches. Rearranged structures are only met by chance, and it met one over 0.1 eV below the usual search's lowest in 1 of those cases. In one its lowest site was 1.6 eV (20%) higher.", "In 15 random cases on flat metals, two more layers with a finer k-mesh and more vacuum changed barriers by a mean of 0.01 eV (2% of their mean size) and at most 0.03 eV, and adsorption energies by a mean of 0.04 eV (1% or less of their mean size) and at most 0.14 eV. In 1 case the larger cell gave no barrier. In one more the two cells' lowest sites were unlike structures, 2.8 eV apart.", "In 11 random cases on flat metals, a wider cell changed barriers by a mean of 0.01 eV (3% of their mean size) and at most 0.07 eV, and adsorption energies by a mean of 0.04 eV (1% of their mean size) and at most 0.11 eV. In one more the two cells' lowest sites were unlike structures, 1.1 eV apart."], "meanings": "An adsorption energy is from the clean slab and the free atom, and is negative where the atom binds. A barrier for hopping is the highest saddle on the lowest route that was found from the adatom's lowest site to a copy of it, less that site's energy. A structure counts as rearranged, and not as a site, if an atom of the slab has left its place, or if the adatom lies over 2 Å below where it would touch the slab from above (by covalent radii). In an exchange the adatom takes a surface atom's place, and that atom becomes the adatom. Its barrier also counts from the lowest site.", "doubts": ["Some of these results are doubtful; see the notes after them."], "energies_eV": {"barrier for hopping, in the easiest direction": {"r²SCAN+rVV10": 0.035, "PBEsol": 0.033, "RPBE": 0.019}, "barrier for exchange with a surface atom": {"RPBE": 0.406}, "adsorption energy": {"r²SCAN+rVV10": -2.149, "PBEsol": -2.268, "RPBE": -1.706}}, "agreement_between_methods": ["The barrier for hopping spans 0.016 eV among these 3 methods, or 55% of their mean size.", "The adsorption energy spans 0.562 eV among these 3 methods, or 28% of their mean size.", "They agree on the sign of each energy that more than one of them gives."], "rates_per_second": {"about": "At 25, 100, 250 and 400 °C, for crossing one copy of that saddle from the site that its barrier counts from, by transition-state theory with no tunnelling or recrossing. Every method takes r²SCAN+rVV10's prefactors, which treat the adatom alone, on a held slab, as a quantum harmonic oscillator. The prefactors haven't been checked against measurements, and an error of 0.1 eV in a barrier changes a rate 49-fold at 25 °C and 5.6-fold at 400 °C.", "hopping, in the easiest direction": {"prefactor": "2.6e12, 2.6e12, 2.6e12, 2.6e12 (from vibrations of 2.3, 3.0 and 6.3 THz at the site, and 2.6 and 6.2 THz across the saddle)", "note": "The barrier is under 3 kT from 25 °C in r²SCAN+rVV10, PBEsol and RPBE. The motion is then no longer by separate hops, and the rate is only a scale.", "r²SCAN+rVV10": "6.8e11, 8.9e11, 1.2e12, 1.4e12", "PBEsol": "7.3e11, 9.5e11, 1.3e12, 1.5e12", "RPBE": "1.3e12, 1.5e12, 1.7e12, 1.9e12", "fastest_over_slowest": "1.9, 1.6, 1.4, 1.3"}, "exchange with a surface atom": {"prefactor": "2.6e12, 2.6e12, 2.6e12, 2.6e12 (assumed to be that for hopping in the easiest direction, so these rates may be tenfold off or more)", "RPBE": "3.6e5, 8.7e6, 3.2e8, 2.4e9"}}, "routes_in_r²SCAN+rVV10": {"barrier for hopping, in the easiest direction": "Routes of this height span the whole plane. On the corrected potential one of them has 3 moves, of 0.7, 0.7 and 1.4 Å, and advances by (-1.3, 2.2) Å."}, "sites_and_saddles_in_r²SCAN+rVV10": {"lowest site": {"place": "a bridge", "nearest_neighbours_A": "2 Zn at 2.63, 1 Zn at 2.81, 1 Zn at 2.89", "height_over_the_clean_slab's_outermost_atom_A": 2.07, "most_displaced_atom_of_the_slab": "Zn, by 0.27 Å", "adatom's_Bader_charge_e": 0.42, "adatom's_Hirshfeld_moment_muB": 0.0, "change_in_the_work_function_eV": 0.19, "atoms_around_the_adatom_A": "Al 0.00 0.00 0.00; Zn -0.73 1.14 -2.25; Zn 0.63 -1.20 -2.25; Zn 1.87 1.08 -1.80; Zn -1.96 -1.13 -1.80; Zn 3.21 -1.15 -2.04; Zn 0.60 3.36 -2.04; Zn -0.70 -3.42 -2.04; Zn -3.31 1.10 -2.04"}, "saddle of the hop": {"energy_over_the_lowest_site_eV": 0.035, "place": "0.3 Å from an hcp hollow (above an atom of the second layer)", "nearest_neighbours_A": "1 Zn at 2.60, 2 Zn at 2.70", "height_over_the_clean_slab's_outermost_atom_A": 2.11, "most_displaced_atom_of_the_slab": "Zn, by 0.19 Å", "adatom's_Bader_charge_e": 0.43, "adatom's_Hirshfeld_moment_muB": 0.0, "change_in_the_work_function_eV": 0.15, "adatom's_rough_share_of_the_motion_along_the_path": 0.75, "atoms_around_the_adatom_A": "Al 0.00 0.00 0.00; Zn 1.05 -0.61 -2.30; Zn -0.31 1.70 -2.07; Zn -1.63 -0.58 -2.07; Zn 2.28 1.66 -2.00; Zn -0.30 -2.81 -2.00; Zn -2.91 1.68 -2.08"}, "other site 1": {"energy_over_the_lowest_site_eV": 0.016, "place": "an fcc hollow (above no atom of the second layer)", "nearest_neighbours_A": "1 Zn at 2.65, 2 Zn at 2.66", "height_over_the_clean_slab's_outermost_atom_A": 2.1, "most_displaced_atom_of_the_slab": "Zn, by 0.10 Å", "adatom's_Bader_charge_e": 0.44, "adatom's_Hirshfeld_moment_muB": 0.0, "change_in_the_work_function_eV": 0.14, "atoms_around_the_adatom_A": "Al 0.00 0.00 0.00; Zn 1.29 0.76 -2.18; Zn -0.05 -1.55 -2.16; Zn -1.38 0.75 -2.15; Zn 2.54 -1.51 -2.01; Zn -0.05 2.98 -2.01; Zn -2.65 -1.51 -2.03"}}, "in_the_other_searches": {"RPBE": {"lowest site": {"place": "a bridge", "nearest_neighbours_A": "2 Zn at 2.70, 1 Zn at 2.80, 1 Zn at 2.81", "size_of_the_adatom's_moment_muB": 0.0}, "saddle of the easiest hop": {"place": "0.4 Å from the site atop an atom", "nearest_neighbours_A": "1 Zn at 2.59, 1 Zn at 2.87, 1 Zn at 2.94, 1 Zn at 2.96", "size_of_the_adatom's_moment_muB": 0.0}}}, "clean_surface": {"work_function_eV": {"r²SCAN+rVV10": 3.97, "PBEsol": 3.94, "RPBE": 3.68}, "top_layer's_d_band_centre_from_the_Fermi_level_eV": {"r²SCAN+rVV10": {"Zn": -7.55}}}, "free_atom": {"moment_muB": {"r²SCAN+rVV10": 1.0, "PBEsol": 1.0, "RPBE": 1.0}}, "notes_on_the_results": {"doubts": ["The search in RPBE ended with a site or path that DFT hadn't converged and that might change a barrier.", "In RPBE the routes are those of an earlier round of the search. The last round's corrected potential lost one of them, or put its site or top at a point that DFT hadn't converged, within 0.1 eV."]}, "run_times": ["r²SCAN+rVV10 relaxation of a bulk metal in the DFT code (2 atoms): 10 s on 8 vCPUs (AMD EPYC).", "r²SCAN+rVV10 relaxation of a clean slab (64 atoms): 138 s on 16 vCPUs (AMD EPYC).", "search for sites and paths on the learned potential PET-MAD-S v1.6.0 (65 atoms): 199 s on 8 vCPUs (AMD EPYC).", "r²SCAN+rVV10 single points that steer the search in the DFT code, 4 runs (65 atoms): 10 to 18 s each on one H100.", "search for sites and paths on the learned potential PET-MAD-S v1.6.0, corrected to the DFT points so far, 10 runs (65 atoms): 158 to 624 s each on 8 vCPUs (AMD EPYC, Intel Xeon).", "r²SCAN+rVV10 points that settle a minimum, and its search for lower states, in the DFT code, 2 runs (65 atoms): 23 to 25 s each on one H100.", "r²SCAN+rVV10 points that settle a saddle, and its search for lower states, in the DFT code, 2 runs (65 atoms): 30 to 38 s each on one H100.", "r²SCAN+rVV10 single point of a clean slab, with the search for lower states, in the DFT code (64 atoms): 156 s on 16 vCPUs (AMD EPYC).", "r²SCAN+rVV10 states of a free atom in the DFT code (1 atoms): 222 s on 8 vCPUs (AMD EPYC).", "r²SCAN+rVV10 single points for the adatom's vibrations in the DFT code, 2 runs (65 atoms): 18 to 22 s each on one H100.", "PBEsol relaxation of a bulk metal in the DFT code (2 atoms): 8 s on 8 vCPUs (AMD EPYC).", "PBEsol relaxation of a clean slab, 2 runs (64 atoms): 14 to 156 s each on 16 vCPUs (AMD EPYC).", "PBEsol single point of a clean slab, with the search for lower states, in the DFT code (64 atoms): 84 s on 16 vCPUs (AMD EPYC).", "PBEsol states of a free atom in the DFT code (1 atoms): 65 s on 8 vCPUs (AMD EPYC).", "PBEsol points that settle a minimum, and its search for lower states, in the DFT code, 2 runs (65 atoms): 24 to 44 s each on one H100.", "PBEsol points that settle a saddle, and its search for lower states, in the DFT code, 2 runs (65 atoms): 23 to 42 s each on one H100.", "RPBE relaxation of a bulk metal in the DFT code (2 atoms): 8 s on 8 vCPUs (AMD EPYC).", "RPBE relaxation of a clean slab, 2 runs (64 atoms): 20 to 102 s each on 16 vCPUs (AMD EPYC, Intel Xeon).", "RPBE single point of a clean slab, with the search for lower states, in the DFT code (64 atoms): 134 s on 16 vCPUs (Intel Xeon).", "RPBE states of a free atom in the DFT code (1 atoms): 41 s on 8 vCPUs (AMD EPYC).", "RPBE points that settle a minimum, and its search for lower states, in the DFT code, 4 runs (65 atoms): 29 to 48 s each on one H100.", "RPBE points that settle a saddle, and its search for lower states, in the DFT code, 7 runs (65 atoms): 24 to 71 s each on one H100.", "RPBE single points that steer the search in the DFT code, 3 runs (65 atoms): 8 to 19 s each on one H100."]}